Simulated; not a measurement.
{"formula": "Ga3AlAs4", "space_group": "P-43m", "property": "a dopant's or impurity's charge states, levels and formation energy", "of": {"defect": "interstitial Au"}, "series": ["Guests between the atoms in Ga3AlAs4 (P-43m)", "Au between the atoms in different crystals"], "results": {"r²SCAN": {"method": {"name": "r²SCAN supercell at one k-point, searched from several starting structures in PBEsol, corrected for its size, and set against HSE06's band edges, with the energies of the states that are stable or nearly so from a larger supercell of 96 atoms at four k-points", "program": "VASP 6.6.1 for the supercells and the alignment of the band edges, and our DFT code for the host's permittivities, gap in HSE06 and competing phases, with our own scripts for the search, the relaxations and the size correction", "known_error": "As it's run here, against 10 measured levels of interstitials (all in Si or Ge), this method was 0.08 eV off on average, or 7% of the gap (18% at worst), where guessing mid-gap is 27% off. Any that it didn't find in the gap (2) count as at its edge. That passed our mark. As it's run here, against 33 measured levels of 4d and 5d metals on a site (21 in Si or Ge), this method was 0.18 eV off on average, or 14% of the gap (35% at worst), and mostly too high, where guessing mid-gap is 26% off. Any that it didn't find in the gap (5) count as at its edge. That passed our mark. The tests of the method as it's run here weren't blind: the calculation, and our rules for which values count, were refined after results on those cases had been seen, though nothing was fitted to them. Formation energies were checked only for 8 interstitial 3d metals in Si, and were 0.43 eV (16%) from measured ones on average, and mostly too low.", "formation_energies": "They are VASP's, all shifted by under 0.01 eV, which is our DFT code's difference from it on single points at a charge of +1, each with its own elements. That is because VASP's PAW files here are lighter."}, "values": {"host_band_gap_in_HSE06_eV": 1.67, "stable_charges": [1, -1], "transition_levels": [{"charges": "+1/-1", "above_valence_band_eV": 1.22, "below_conduction_band_eV": 0.45}], "formation_energy_with_fermi_level_at_valence_band_top_eV": {"+2": 2.16, "+1": 1.68, "0": 3.16, "-1": 4.12}, "formation_energy_with_fermi_level_in_mid_gap_eV": 2.52, "growth_for_these_energies": {"favours_the_defect": "most", "chemical_potentials_from_elements_at_0_K_eV": {"Au": 0.0}, "in_equilibrium_with": ["elemental Au"]}, "capture_of_a_carrier": {"check_of_the_relaxation_energy": {"method": "r²SCAN in VASP, on its own structures, corrected for each cell's size", "in_the_first_supercell_at_one_k_point_eV": 0.25, "in_96_atoms_with_four_k_points_eV": 0.22}, "charge_before": -1, "captures": "hole", "zero_phonon_line_eV": 0.97, "relaxation_energy_eV": 0.25, "mean_phonon_energy_meV": null, "huang_rhys_factor": null, "classical_barrier_to_nonradiative_capture_eV": null, "emission_peak_if_radiative_eV": 0.71, "emission_width_at_300_K_eV": null}}, "bader_charges": {"method": "Bader's partition of r²SCAN's density in our DFT code, on VASP's structures and spins, in units of e. They are usually much smaller than formal charges.", "by_the_cell's_charge": {"+1": {"guest": -0.5, "nearest_neighbours": [{"element": "Ga", "count": 2, "mean_charge": 0.77, "in_the_perfect_crystal": 0.77}, {"element": "Al", "count": 1, "mean_charge": 2.11, "in_the_perfect_crystal": 2.1}, {"element": "As", "count": 3, "mean_charge": -0.9, "in_the_perfect_crystal": -1.1}]}, "−1": {"guest": -0.37, "nearest_neighbours": [{"element": "Ga", "count": 1, "mean_charge": 0.28, "in_the_perfect_crystal": 0.77}, {"element": "As", "count": 3, "mean_charge": -0.97, "in_the_perfect_crystal": -1.1}]}}}, "second_code": {"method": "Our DFT code repeated the stable states in r²SCAN as single points on VASP's structures and spins, with its own PAW files and its own energies of the elements. It then searched each for a lower electronic state, with the spin free and the atoms held. The structures, the band edges, any change in a larger supercell and any hydrogen-like estimate are taken from the first calculation, so those aren't checked.", "levels_above_valence_band": {"(+1/−1)": {"VASP_eV": 1.22, "dft_eV": 1.24, "difference_as_percent_of_the_gap": 0.8}}, "formation_energy_from_the_elements_in_mid_gap": {"VASP_eV": 2.51, "dft_eV": 2.52, "difference_as_percent": 0.1}, "search_by_charge": {"+1": "It found no state more than 0.05 eV lower.", "−1": "It found no state more than 0.05 eV lower."}}, "g0w0": {"method": "Our DFT code ran G₀W₀ from r²SCAN, without spin–orbit coupling, on the host's own cell, with a k-mesh of 3×3×3, and on the defect's closed shells, with the supercell's 48 sites and one k-point. A closed shell's quasiparticle gives the level with the atoms held, and our own code corrects that for the cell's size, taking its charge as a point. VASP's energy of the relaxation that follows is added where an electron leaves, and subtracted where one arrives. A level that takes several electrons at once is the mean of its steps. These levels weren't converged in the cell's size or checked against measurements, and a d or f level can depend strongly on the functional from which G₀W₀ starts.", "host's_gap_eV": 1.77, "levels": {"(+1/−1)": {"r²SCAN's_level_as_percent_of_HSE06's_gap": 73, "G₀W₀'s_level_above_its_valence_band_eV": 1.34, "as_percent_of_its_gap": 76, "steps": [{"from_charge": 1, "to_charge": 0, "G₀W₀'s_level_with_the_atoms_held_eV": 1.85, "r²SCAN's_relaxation_energy_eV": 0.2}, {"from_charge": -1, "to_charge": 0, "G₀W₀'s_level_with_the_atoms_held_eV": 0.86, "r²SCAN's_relaxation_energy_eV": 0.25, "change_in_a_larger_supercell_eV": -0.08}]}}}}, "HSE06": {"method": {"name": "HSE06 supercell at one k-point, with the atoms relaxed from where r²SCAN left them after a search in PBEsol, and corrected for its size, with r²SCAN's changes of energy in a larger supercell of 96 atoms at four k-points", "program": "Our DFT code, after the semilocal runs in VASP 6.6.1, with our own scripts for the search, the relaxations and the size correction", "known_error": "As it's run here, against 9 measured levels of interstitials (all in Si or Ge), this method was 0.13 eV off on average, or 12% of the gap (28% at worst), where guessing mid-gap is 26% off. Any that it didn't find in the gap (2) count as at its edge. That missed our pass mark, since it lacked over a fifth of the levels. It gave no value for 1 more. As it's run here, against 33 measured levels of 4d and 5d metals on a site (21 in Si or Ge), this method was 0.12 eV off on average, or 10% of the gap (32% at worst), and mostly too high, where guessing mid-gap is 26% off. Any that it didn't find in the gap (6) count as at its edge. That passed our mark. The tests of the method as it's run here weren't blind: the calculation, and our rules for which values count, were refined after results on those cases had been seen, though nothing was fitted to them."}, "values": {"host_band_gap_eV": 1.67, "stable_charges": [1, -1], "transition_levels": [{"charges": "+1/-1", "above_valence_band_eV": 1.26, "below_conduction_band_eV": 0.41}]}}, "DD-RSH-CAM": {"method": {"name": "DD-RSH-CAM supercell at one k-point, with the atoms relaxed from where r²SCAN left them after a search in PBEsol, and corrected for its size, with r²SCAN's changes of energy in a larger supercell of 96 atoms at four k-points", "program": "Our DFT code, after the semilocal runs in VASP 6.6.1, with our own scripts for the search, the relaxations and the size correction", "known_error": "As it's run here, against 9 measured levels of interstitials (all in Si or Ge), this method was 0.23 eV off on average, or 20% of the gap (54% at worst), and mostly too high, where guessing mid-gap is 26% off. Any that it didn't find in the gap (2) count as at its edge. That missed our pass mark, since it lacked over a fifth of the levels. It gave no value for 1 more. As it's run here, against 31 measured levels of 4d and 5d metals on a site (21 in Si or Ge), this method was 0.17 eV off on average, or 13% of the gap (32% at worst), and mostly too high, where guessing mid-gap is 25% off. Any that it didn't find in the gap (6) count as at its edge. That passed our mark. It gave no value for 2 more. The tests of the method as it's run here weren't blind: the calculation, and our rules for which values count, were refined after results on those cases had been seen, though nothing was fitted to them."}, "values": {"host_band_gap_eV": 1.89, "stable_charges": [1, -1], "transition_levels": [{"charges": "+1/-1", "above_valence_band_eV": 1.32, "below_conduction_band_eV": 0.57}]}}}, "agreement": "The functionals r²SCAN, HSE06 and DD-RSH-CAM agree that this defect can turn positive (a donor level) or negative (an acceptor level), and that it is stable at a charge of +1 and −1. A level counts here however deep it is, and needn't dope the crystal. The one level that can be compared is (+1/−1): r²SCAN, HSE06 and DD-RSH-CAM put it 73%, 75% and 70% of the way up their gaps, and differ by 5% of the gap. These results aren't independent: the hybrids start from r²SCAN's structures and spins, or from each other's, and try no other charge, and r²SCAN takes HSE06's band edges.", "formation_energy_from_the_elements_in_mid_gap": {"about": "The guest comes from its element at 0 K, and any atom that it replaces returns to its own, so no compound limits their chemical potentials. The Fermi level is in the middle of HSE06's gap, and each method has its own lowest charge there. The elements have r²SCAN's structures and magnetic orders in each method, but for weak moments and moves worth under 0.05 eV, and any change that r²SCAN found in a larger supercell is added in each. Unless it's noted otherwise, the r²SCAN and rev-vdW-DF2 values are VASP's, shifted by our DFT code's difference from it on single points in r²SCAN. The HSE06 value comes from the same code and supercells as its levels, with no dispersion forces. The rev-vdW-DF2 value comes from single points in VASP on r²SCAN's structures and spins, at each charge within 0.5 eV of the lowest in r²SCAN. HSE06's and rev-vdW-DF2's formation energies haven't been checked against measurements.", "r²SCAN": {"program": "VASP, shifted towards our DFT code", "charge": 1, "energy_eV": 2.52}, "HSE06": {"program": "our DFT code", "charge": 1, "energy_eV": 2.47, "by_charge_with_fermi_level_at_valence_band_top_eV": {"+1": 1.63, "−1": 4.15}}, "rev-vdW-DF2": {"program": "VASP, shifted towards our DFT code", "charge": 1, "energy_eV": 2.51}, "agreement": {"on_the_sign": "they agree", "spread_eV": 0.05, "spread_as_percent_of_the_mean_size": 2}}, "explaining_quantities": {"about": "These are for the first supercell, and the charges that came out stable, except those whose energy is only an estimate. Each functional relaxes from the last one's structure, and stops once it's predicted to gain under 8 meV more (16 in r²SCAN, after its first step), so distances may be a few hundredths of an Å off its own minimum, or still the last one's. One k-point can split bonds that should be equal, by as much as 6% for a soft centre in a narrow gap, and so a splitting of that size doesn't show a real distortion. A guest's move off its site may be false too. Orbitals are Kohn–Sham ones at the supercell's one k-point, which misses the band edges, and count from that functional's own valence-band top with no correction for the cell's charge, so they aren't transition levels. The nearest atoms needn't all be bonded.", "host_band_edges_on_r²SCAN's_structure_with_the_mean_potentials_aligned": {"r²SCAN": {"valence_band_top_eV": 0.0, "conduction_band_bottom_eV": 1.28}, "HSE06": {"valence_band_top_eV": -0.18, "conduction_band_bottom_eV": 1.49}}, "host_static_permittivity_in_r²SCAN_principal_values": [12.6, 12.6, 12.6], "r²SCAN": {"moments_and_shares": "within VASP's atomic spheres", "by_charge": {"+1": {"no_atom_moved_in_this_functional": true, "nearest_atoms_Å": {"Ga": [2.51, 2.53], "As": [2.53, 2.54, 2.55], "Al": [2.55]}, "largest_move_of_a_host_atom_Å": 0.24, "the_cell's_moment_μB": 0, "highest_filled_orbital": {"eV": -0.53, "percent_on_the_guest": 12}, "lowest_empty_orbital": {"eV": 1.59, "percent_on_the_guest": 19}}, "-1": {"nearest_atoms_Å": {"As": [2.41, 2.55, 2.61], "Ga": [2.5]}, "largest_move_of_a_host_atom_Å": 1.93, "the_cell's_moment_μB": 0, "highest_filled_orbital": {"eV": 0.54, "percent_on_the_guest": 7}, "lowest_empty_orbital": {"eV": 1.97, "percent_on_the_guest": 3}}}}, "HSE06": {"moments_and_shares": "Hirshfeld's and Voronoi's, in our DFT code", "by_charge": {"+1": {"nearest_atoms_Å": {"Ga": [2.52, 2.54], "As": [2.52, 2.53, 2.55], "Al": [2.56]}, "largest_move_of_a_host_atom_Å": 0.22, "the_cell's_moment_μB": 0, "highest_filled_orbital": {"eV": -0.56, "percent_on_the_guest": 7}, "lowest_empty_orbital": {"eV": 1.99, "percent_on_the_guest": 10}}, "-1": {"nearest_atoms_Å": {"As": [2.42, 2.56, 2.61], "Ga": [2.5]}, "largest_move_of_a_host_atom_Å": 1.92, "the_cell's_moment_μB": 0, "highest_filled_orbital": {"eV": 0.59, "percent_on_the_guest": 4}, "lowest_empty_orbital": {"eV": 2.3, "percent_on_the_guest": 2}}}}, "DD-RSH-CAM": {"moments_and_shares": "Hirshfeld's and Voronoi's, in our DFT code", "by_charge": {"+1": {"nearest_atoms_Å": {"As": [2.53, 2.53, 2.55], "Ga": [2.53, 2.55], "Al": [2.56]}, "largest_move_of_a_host_atom_Å": 0.22, "the_cell's_moment_μB": 0, "highest_filled_orbital": {"eV": -0.59, "percent_on_the_guest": 6}, "lowest_empty_orbital": {"eV": 2.05, "percent_on_the_guest": 9}}, "-1": {"nearest_atoms_Å": {"As": [2.42, 2.56, 2.61], "Ga": [2.51]}, "largest_move_of_a_host_atom_Å": 1.92, "the_cell's_moment_μB": 0, "highest_filled_orbital": {"eV": 0.64, "percent_on_the_guest": 3}, "lowest_empty_orbital": {"eV": 2.34, "percent_on_the_guest": 2}}}}}, "structure": {"host": {"relaxed_in": "r²SCAN", "relaxed_by": "our DFT code", "cell": {"a": 5.671}, "sites": [["Ga", "3c", 0, 0.5, 0.5], ["Al", "1a", 0, 0, 0], ["As", "4e", 0.2498, 0.2498, 0.2498]], "starting_structure": "an ordered model of a disordered alloy, made by putting other elements into a structure from the Materials Project or the Crystallography Open Database and relaxing it with the learned potential PET-OMat"}, "defect_in_r²SCAN": {"supercell_vectors_Å": [[-5.671, -5.671, 5.671], [-5.671, 5.671, 5.671], [-5.671, 0.0, -11.342]], "the_16_nearest_atoms_from_the_guest_by_charge_Å": {"+1": [["Ga", -0.74, -0.69, 2.3], ["As", 0.85, -2.27, 0.7], ["Ga", -0.72, 2.3, -0.78], ["As", -2.29, 0.8, 0.76], ["Al", 2.32, -0.74, -0.77], ["As", 0.85, 0.74, -2.29], ["As", -2.05, -2.08, -2.12], ["Al", -3.53, -0.68, -0.75], ["Ga", 2.17, 2.13, 2.1], ["Ga", -0.66, -3.56, -0.74], ["Ga", -0.68, -0.68, -3.6], ["As", 0.77, 3.58, 0.69], ["As", 0.78, 0.73, 3.57], ["As", 3.61, 0.71, 0.71], ["As", -2.09, -2.16, 3.62], ["As", -2.13, 3.61, -2.21]], "-1": [["As", -1.14, 1.89, -0.99], ["Ga", 1.63, -0.78, 1.73], ["As", 2.01, -1.26, -0.94], ["As", -1.08, -1.21, 2.04], ["As", 1.96, 1.74, 2.08], ["Ga", -2.42, 0.32, -2.28], ["Al", 0.45, -2.59, -2.23], ["Ga", -2.43, -2.62, 0.61], ["Al", 0.45, 3.14, -2.27], ["As", -0.97, -1.15, -3.62], ["Ga", -2.42, 3.14, 0.61], ["As", -3.78, -1.14, -0.83], ["Ga", 3.36, 0.28, -2.23], ["As", -0.95, -4.0, -0.79], ["Ga", -2.41, 0.26, 3.41], ["Al", 0.51, -2.54, 3.41]]}}}, "notes": {"on all the methods": ["Charges from +3 to −1 were calculated, in a supercell of 48 atoms whose images lie 9.8 Å apart. There, at one mean-value k-point, away from Γ, VASP relaxed 135 defect structures with PBEsol, and then, with r²SCAN, the best at each charge that the defect held. A relaxation stops, often at its first step in the second functional, once it is predicted to gain under 4 meV more in the first or 8 meV in the second (16 after its first step), and that gain is counted. One that runs out of steps may have up to 50 meV left. The size correction (after Kumagai and Oba) uses a static permittivity of 12.6. Of the structures in PBEsol, 96 began from random places, at charges of +2, +1, 0 and −1, and one of these came to no usable end. An earlier best structure at each such charge was also relaxed further in PBEsol, towards a tolerance of 0.2 meV. Where PBEsol left other forms near the best there, the lowest few were relaxed in r²SCAN too. Last, seven in PBEsol began from the best structure of a nearby charge. That stage, with its finds carried to nearby charges, lowered the first supercell's own state by 0.44 eV at −1. Since the first supercell's size can decide between close structures, three more of them, at charges of +1 and −1, were relaxed in r²SCAN in a larger one too. No clearly lower state came of that.", "Only its likeliest places and some random ones were calculated, so a lower one may have been missed.", "A guest that takes a host atom's site, and leaves that atom between the others, can count as this defect too, but the search often misses such forms. The values aren't compared with those of the two as separate defects, which may cost less.", "Only the nearest neighbours are listed, so longer bonds may be left out.", "Every value leaves out spin–orbit coupling, which in r²SCAN narrows the host's gap by 0.10 eV (8%). It is strong in the 5d shell of Au, so any level or spin that involves that shell is less sure.", "The host was relaxed with its symmetry kept. On a coarser k-mesh that both codes took, VASP's gap with the supercell's PAW files differs from our DFT code's in HSE06 by −0.017 eV (−1.0%), and in DD-RSH-CAM by −0.084 eV (−4.5%). The conduction-band bottom is set by our DFT code's gap, so depths below it from VASP's cells would change by as much against VASP's own.", "DD-RSH-CAM's share of exact exchange comes from the electronic permittivity in r²SCAN, and wasn't made self-consistent. Fitted to the screening in the random-phase approximation on r²SCAN's bands, its inverse range is 1.20 Å⁻¹.", "The search can still miss a lower structure. In 91 settled defects of a random sample, twelve further random starting structures at each charge that they held lowered the least energy at some Fermi level by over 0.1 eV in 11, in r²SCAN's first supercell. The median of those falls was 0.4 eV (17% of the gap), and the largest 1.9 eV. Counting unstable charges too, 27 of 424 states fell by over 0.1 eV. This record's search had one more round than was tested there, and how often that still misses a structure wasn't measured.", "At a charge of −1, the search's last stage replaced its earlier state, for a gain of under 0.5 eV. That earlier state could still be the lower in a larger supercell or a hybrid.", "To scale any error here, 0.1 eV is 6% of this crystal's gap in HSE06. The tests and other runs of ours that the methods' notes cite mostly used earlier builds of the programs."], "on r²SCAN": ["Aligned by the mean electrostatic potential, HSE06's valence-band top lies 0.18 eV below r²SCAN's, and its conduction-band bottom 0.21 eV above r²SCAN's, whose gap is 1.28 eV with the supercell's settings. Unless it is said below, a deep level stays put while those edges move, so its depth changes by that edge's shift.", "With r²SCAN, VASP also relaxed the states that are stable or nearly so in a larger supercell, of 96 atoms whose images lie 13.9 Å apart, and corrected them likewise. That changed their energies by +0.02 eV at +1, +0.01 eV at 0 and −0.07 eV at −1. In that cell they and the perfect crystal were last relaxed with four k-points in place of one, which by itself changed their energies by up to 0.07 eV. The results include those changes, while the structures and the relaxation that follows a capture are the first cell's. Any other charge takes the change of the nearest one that was repeated. Counting from the valence-band top, the first cell alone gave (+1/−1) at 1.27 eV.", "The level (+1/−1) takes more than one electron at once (negative U), and there the charge 0 lies 0.26 eV higher.", "At a charge of +1, it has 2 Ga at 2.51 to 2.53 Å, 3 As at 2.53 to 2.55 Å and 1 Al at 2.55 Å. At a charge of −1, it has 3 As at 2.41 to 2.61 Å and 1 Ga at 2.50 Å, and one Ga atom has moved 1.9 Å away from it.", "At a charge of −1 the defect can capture a hole from the valence-band top, which frees 0.97 eV. The atoms then rearrange, by 34.9 amu^½ Å in mass-weighted distance, and give 0.25 eV to phonons, so the emission peaks at 0.71 eV. Of that relaxation, 0.02 eV is the correction for the cell's size, mostly for the ions' polarisation beyond it. The motion and its forces are only those within the cell. An atom moves by 1.5 Å or more, even to the nearest copy of the final structure. Any error in HSE06's gap passes into these energies. So this capture's relaxation probably includes a step from one well to another, which one pair of parabolas doesn't describe, and no phonon energy, Huang–Rhys factor, barrier or width is given. This capture is at the level (0/−1), 0.97 eV above the valence-band top and 0.71 eV below the conduction-band bottom. That isn't among the levels above, since the state at a charge of 0 misses being stable by 0.26 eV where it comes nearest. In that state, with one unpaired electron, it has 4 As at 2.65 to 2.68 Å, 2 Al at 2.78 Å and 4 Ga at 2.80 to 2.91 Å. This isn't the light of a transition within Au's own d or f shells, which wasn't calculated. In our tests of an earlier version of this method in GaN, emission peaks were 0.15 to 0.9 eV too low, or 4 to 26% of its gap.", "Where Au has a partly filled d or f shell, its levels are less sure, since r²SCAN misplaces such a shell.", "With the Fermi level at the valence-band top, the formation energy is 3.32 eV at a charge of +3. By these runs that charge is never stable, and in a larger cell the defect may not keep it.", "The chemical potentials rest on energies at 0 K in r²SCAN, by our DFT code, of the elements, the host and any competing phases, each relaxed within its symmetry and searched for lower magnetic states in small cells. Those phases were picked from lists of known and predicted crystals by earlier calculations and learned potentials' estimates, so one may have been missed. Unmeasured cells that seem to be only the host with a little of the guest weren't counted."], "on HSE06": ["Our DFT code then relaxed the perfect cell and five of the defect's structures in HSE06, on the same lattice. The perfect cell's atoms hardly moved. The valence-band top and the gap of 1.67 eV are HSE06's by our DFT code for the crystal's own cell, whose atoms were relaxed likewise, but on a k-mesh and with its symmetry kept. That hardly changed the gap.", "At each structure's end our DFT code searched for a lower electronic state, with the net spin free. The atoms were held in that search, so it can miss a state that is lower only once they have moved. For the states that count it found none more than 0.03 eV lower.", "With r²SCAN, VASP also relaxed the states that are stable or nearly so in a larger supercell, of 96 atoms whose images lie 13.9 Å apart, and corrected them likewise. That changed their energies by +0.02 eV at +1, +0.01 eV at 0 and −0.07 eV at −1. In that cell they and the perfect crystal were last relaxed with four k-points in place of one, which by itself changed their energies by up to 0.07 eV. HSE06 wasn't run in that cell, and its energies at those charges are given the same changes. Any other charge takes the change of the nearest one that was repeated.", "As the Fermi level rises through the gap, the defect's charge goes from +1 to −1. (+1/−1) lies 1.26 eV above the valence-band top and 0.41 eV below the conduction-band bottom. It takes more than one electron at once (negative U), and there the charge 0 lies 0.26 eV higher.", "Counting from the valence-band top, the study from r²SCAN's energies, in the same gap, has (+1/−1) at 1.22 eV.", "At a charge of +1, it has 2 Ga at 2.53 Å, 3 As at 2.53 Å and 1 Al at 2.56 Å. At a charge of −1, it has 3 As at 2.42 to 2.61 Å and 1 Ga at 2.50 Å, and one Ga atom has moved 1.9 Å away from it.", "The defect's own relaxation in HSE06 gained 0.01 eV at +3, 0.02 eV at +2, 0.01 eV at +1, 0.01 eV at 0 and 0.01 eV at −1.", "The following capture's numbers are only for information, and aren't settled, since one of its two states isn't counted as stable. At a charge of −1 the defect can capture a hole from the valence-band top, which frees 1.00 eV. The atoms then rearrange, by 34.9 amu^½ Å in mass-weighted distance, and give 0.27 eV to phonons, so the emission peaks at 0.73 eV. Of that relaxation, 0.02 eV is the correction for the cell's size, mostly for the ions' polarisation beyond it. The motion and its forces are only those within the cell. An atom moves by 1.5 Å or more, even to the nearest copy of the final structure. Any error in HSE06's gap passes into these energies. So this capture's relaxation probably includes a step from one well to another, which one pair of parabolas doesn't describe, and no phonon energy, Huang–Rhys factor, barrier or width is given. This capture is at the level (0/−1), 1.00 eV above the valence-band top and 0.67 eV below the conduction-band bottom. That isn't among the levels above, since the state at a charge of 0 misses being stable by 0.26 eV where it comes nearest. In that state, with one unpaired electron, it has 4 As at 2.64 to 2.67 Å, 2 Al at 2.79 Å and 4 Ga at 2.81 to 2.93 Å.", "Where Au has a partly filled d or f shell, its levels are less sure, since its starting structures and spins come from semilocal functionals, and a hybrid too can misplace such a shell."], "on DD-RSH-CAM": ["Our DFT code then relaxed the perfect cell and five of the defect's structures in DD-RSH-CAM, on the same lattice. The perfect cell's atoms moved by up to 0.01 Å, which gained 0.01 eV, and the defect's structures were given the same moves beforehand. The valence-band top and the gap of 1.89 eV are DD-RSH-CAM's by our DFT code for the crystal's own cell, whose atoms were relaxed likewise, but on a k-mesh and with its symmetry kept. That widened the gap by 0.01 eV. DD-RSH-CAM's share of exact exchange falls from 100% at short range to 9% at long range, which is the inverse of the crystal's electronic permittivity, and is half way between at 0.4 Å.", "At each structure's end our DFT code searched for a lower electronic state, with the net spin free. The atoms were held in that search, so it can miss a state that is lower only once they have moved. For the states that count it found none more than 0.03 eV lower.", "With r²SCAN, VASP also relaxed the states that are stable or nearly so in a larger supercell, of 96 atoms whose images lie 13.9 Å apart, and corrected them likewise. That changed their energies by +0.02 eV at +1, +0.01 eV at 0 and −0.07 eV at −1. In that cell they and the perfect crystal were last relaxed with four k-points in place of one, which by itself changed their energies by up to 0.07 eV. DD-RSH-CAM wasn't run in that cell, and its energies at those charges are given the same changes. Any other charge takes the change of the nearest one that was repeated.", "As the Fermi level rises through the gap, the defect's charge goes from +1 to −1. (+1/−1) lies 1.32 eV above the valence-band top and 0.57 eV below the conduction-band bottom. It takes more than one electron at once (negative U), and there the charge 0 lies 0.18 eV higher.", "Counting from the valence-band top, the study from r²SCAN's energies, in HSE06's gap of 1.7 eV, has (+1/−1) at 1.22 eV. That puts (+1/−1) 0.45 eV below HSE06's conduction-band bottom.", "At a charge of +1, it has 2 Ga at 2.54 Å, 3 As at 2.54 Å and 1 Al at 2.56 Å. At a charge of −1, it has 3 As at 2.42 to 2.61 Å and 1 Ga at 2.51 Å, and one Ga atom has moved 1.9 Å away from it.", "The defect's own relaxation in DD-RSH-CAM gained 0.01 eV at +3, 0.01 eV at +2, 0.01 eV at +1, 0.01 eV at 0 and 0.01 eV at −1.", "The following capture's numbers are only for information, and aren't settled, since one of its two states isn't counted as stable. At a charge of −1 the defect can capture a hole from the valence-band top, which frees 1.14 eV. The atoms then rearrange, by 34.8 amu^½ Å in mass-weighted distance, and give 0.32 eV to phonons, so the emission peaks at 0.82 eV. Of that relaxation, 0.02 eV is the correction for the cell's size, mostly for the ions' polarisation beyond it. The motion and its forces are only those within the cell. An atom moves by 1.5 Å or more, even to the nearest copy of the final structure. Any error in DD-RSH-CAM's gap passes into these energies. So this capture's relaxation probably includes a step from one well to another, which one pair of parabolas doesn't describe, and no phonon energy, Huang–Rhys factor, barrier or width is given. This capture is at the level (0/−1), 1.14 eV above the valence-band top and 0.75 eV below the conduction-band bottom. That isn't among the levels above, since the state at a charge of 0 misses being stable by 0.18 eV where it comes nearest. In that state, with one unpaired electron, it has 4 As at 2.64 to 2.67 Å, 2 Al at 2.80 Å and 4 Ga at 2.82 to 2.93 Å.", "Where Au has a partly filled d or f shell, its levels are less sure, since its starting structures and spins come from semilocal functionals, and a hybrid too can misplace such a shell."]}, "run_times": ["HSE06 single point, with a search for lower states, in our DFT code, 2 runs (48 to 49 atoms): 146 to 691 s each on 8 vCPUs (AMD EPYC, Intel Xeon).", "HSE06 relaxation, with a search for lower states, in our DFT code, 7 runs (48 to 49 atoms): 74 to 592 s each on 8 vCPUs (AMD EPYC, Intel Xeon).", "HSE06 band edges of the host in our DFT code, 2 runs (8 atoms): 8 to 12 s each on 16 vCPUs (AMD EPYC).", "HSE06 relaxation of the host's own cell in our DFT code (8 atoms): 14 s on 8 vCPUs (AMD EPYC).", "DD-RSH-CAM single point, with a search for lower states, in our DFT code, 2 runs (48 to 49 atoms): 498 to 524 s each on 8 vCPUs (Intel Xeon).", "DD-RSH-CAM relaxation, with a search for lower states, in our DFT code, 7 runs (48 to 49 atoms): 177 to 1,018 s each on 8 vCPUs (AMD EPYC, Intel Xeon).", "DD-RSH-CAM band edges of the host in our DFT code, 2 runs (8 atoms): 10 to 13 s each on 16 vCPUs (AMD EPYC).", "DD-RSH-CAM relaxation of the host's own cell in our DFT code (8 atoms): 29 s on 8 vCPUs (Intel Xeon).", "HSE06 single point of a reference in our DFT code (1 atoms): 9 s on 8 vCPUs (AMD EPYC).", "r²SCAN single point, with a search for lower states, in our DFT code, 3 runs (48 to 49 atoms): 75 to 82 s each on 8 vCPUs (Intel Xeon).", "r²SCAN single point of a reference in our DFT code (1 atoms): 3 s on 8 vCPUs (AMD EPYC).", "G₀W₀ of the host in our DFT code (8 atoms): 11 s on 16 vCPUs (AMD EPYC).", "G₀W₀ of a doped supercell in our DFT code, 2 runs (49 atoms): 146 to 150 s each on 16 vCPUs (Intel Xeon)."]}